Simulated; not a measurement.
{"formula": "C2H2N4O3", "space_group": "P2_1/c", "property": "band gap under pressure", "method": {"name": "r²SCAN+rVV10, from cells of slightly less and more volume with the shape and atoms relaxed, at 0 K", "program": "dft", "known_error": "In our tests of r²SCAN on nine mostly stiff crystals without moments, the gap's dE/d ln V was on average 1.0 eV from the measured one and its dE/dP 7 meV per GPa, though a soft crystal's error per GPa can be many times that."}, "notes": ["Its molecules, chains or layers are only weakly bound to one another, so the modulus, and any slope per GPa, is rough.", "The remaining notes are on the crystal's structure and ground state.", "In a crystal of molecules, the gap in r²SCAN+rVV10 was typically 35 to 45% narrower than by G₀W₀ in our tests."], "caution": "Some of these results are doubtful; see the notes after them.", "structure": {"cell": {"a": 9.302, "b": 5.327, "c": 8.937, "beta": 102.99}, "sites": [["C", "4e", 0.201, 0.2388, 0.2737], ["C", "4e", 0.2635, 0.5472, 0.1413], ["H", "4e", 0.0431, -0.0239, 0.6786], ["H", "4e", 0.4248, 0.0994, 0.3121], ["O", "4e", 0.134, 0.6256, 0.5195], ["O", "4e", 0.1359, 0.088, 0.3387], ["O", "4e", 0.362, 0.6738, 0.4995], ["N", "4e", 0.1492, 0.0481, 0.6926], ["N", "4e", 0.2527, 0.7347, 0.5465], ["N", "4e", 0.3464, 0.228, 0.2638], ["N", "4e", 0.3848, 0.0816, 0.6818]], "relaxed_in": "r²SCAN+rVV10", "starting_structure": "a measured one from the Crystallography Open Database"}, "values": {"gap_slope_with_pressure_meV_per_GPa": -47.4, "gap_slope_with_log_volume_eV": 0.97, "least_direct_gap_slope_with_log_volume_eV": 1.12, "hydrostatic_bulk_modulus_GPa": 20.5}, "ground_state": {"method": "r²SCAN+rVV10", "program": "dft", "energy_above_hull_meV_per_atom": 440, "band_gap_eV": 2.3, "magnetic_order": "none"}, "notes_on_the_results": {"notes": ["With 2% less and more volume (steps of 0.02 in ln V), and the shape and atoms relaxed, the pressure changes by +0.44 and −0.38 GPa, which is a bulk modulus of 20.5 GPa. Each 1% of volume changes a by 0.11%, b by 0.52% and c by 0.29%, and the angles too.", "The r²SCAN+rVV10 gap changes by −20 meV when squeezed and by +19 meV when stretched, so dE/d ln V is 0.97 eV and dE/dP is −47.4 meV per GPa.", "The least direct gap changes by −23 meV when squeezed and by +22 meV when stretched, so its dE/d ln V is 1.12 eV and its dE/dP is −54.5 meV per GPa.", "A slope of under 1 eV in the volume is within the method's error, so even its sign is unsure."]}, "run_times": {"this_property": ["r²SCAN+rVV10 relaxation in a fixed cell, 9 runs (44 atoms, 100 k-points): from 19 s (1 step) to 94 s (8 steps) on 16 vCPUs, summing to 6.9 min.", "r²SCAN+rVV10 single point with band energies, 3 runs (44 atoms, 24 k-points, bands at 35 k-points): 11 to 16 s each on 16 vCPUs (Intel Xeon), summing to 41 s.", "Together these used 2.0 vCPU-hours."]}}